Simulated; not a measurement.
{"formula": "Nb5Si3", "space_group": "I4/mcm", "property": "relaxed structure and ground state", "method": {"name": "LAK", "program": "VASP 6.6.1", "in_general": "The crystal is relaxed with density functional theory in VASP, a plane-wave PAW code, using LAK, a meta-GGA functional, with spin. DFT starts from a learned potential's guess (PET-MAD or PET-OMat) where that lies near the starting structure, and from the starting structure too where the guess goes far. A few collinear magnetic orders are tried wherever a moment survives, and the relaxation keeps the starting symmetry unless such an order lowers it. All this is at 0 K, for perfectly ordered crystals, without zero-point energy, spin–orbit coupling, a Hubbard U or long-range dispersion forces. VASP gives the energies, forces and stresses, and our own optimiser moves the atoms and the cell, with the stress corrected for the finite cutoff."}, "values": {"volume_Å3_per_atom": 16.54, "density_g_per_cm3": 6.89, "formation_energy_eV_per_atom": -0.753, "band_gap_eV": 0.0, "magnetic_order": "none"}, "structure": {"cell": {"a": 6.641, "c": 12.005}, "sites": [["Nb", "4c", 0, 0, 0], ["Nb", "16l", 0.167, 0.667, 0.1484], ["Si", "4a", 0, 0, 0.25], ["Si", "8h", 0.3722, 0.8722, 0]], "relaxed_in": "LAK", "starting_structure": "a measured one from the Crystallography Open Database", "before_relaxation": {"space_group": "I4/mcm", "cell": {"a": 6.57, "c": 11.884}, "sites": [["Nb", "4c", 0, 0, 0], ["Nb", "16l", 0.166, 0.666, 0.15], ["Si", "4a", 0, 0, 0.25], ["Si", "8h", 0.375, 0.875, 0]]}}, "measured": ["Measured at an unlisted temperature: a = 6.570 Å and c = 11.884 Å (Monatshefte für Chemie 86, 859, 1955; COD 1528784). The relaxed volume is 3.2% larger. In the measured cell, the relaxed fractional coordinates put every atom within 0.03 Å of its measured place."], "notes_on_the_results": {"notes": ["Relaxed Nb₅Si₃: space group I4/mcm, 16 atoms in the primitive cell, 16.54 Å³ per atom, 6.89 g/cm³", "Neighbours: Nb1 has 6 Si (4 at 2.61 and 2 at 3.00 Å) and 8 Nb at 3.05 Å. Nb2 has 5 Si (1 at 2.62, 2 at 2.66 and 2 at 2.76 Å) and 11 Nb at 2.90 to 3.56 Å. Si1 has 10 Nb (8 at 2.76 and 2 at 3.00 Å). Si2 has 1 Si at 2.40 Å and 8 Nb (2 at 2.61, 2 at 2.62 and 4 at 2.66 Å).", "Formation energy: −0.753 eV per atom, from bcc Nb (space group Im-3m) and Si (space group Fd-3m).", "Magnetism: no moments. No lower state came from starting with parallel spins.", "Band gap (LAK): none, so it is a metal. The density of states at the Fermi level, averaged over about 0.1 eV, is 0.37 per eV per atom."]}, "run_times": {"this_calculation": ["VASP, LAK single point, 3 runs (16 atoms, light settings): from 4.4 min (16 k-points, spin-polarised) to 11 min (5×5×5 k-mesh, spin-polarised) on 4 vCPUs (AMD EPYC), summing to 21 min.", "VASP, LAK single point (16 atoms, 200 k-points): 5.6 min on 16 vCPUs (AMD EPYC).", "The learned potential PET-OMat, finite-difference Hessian to precondition DFT's relaxation, 2 runs (16 atoms): 12 to 13 s each on 4 vCPUs.", "VASP, LAK relaxation, 2 runs (16 atoms, 3 steps): 7.7 min (200 k-points) and 8.0 min (75 k-points) on 16 vCPUs.", "VASP, LAK single point with band energies (16 atoms, 200 k-points, bands at 61 k-points): 6.5 min on 16 vCPUs (Intel Xeon).", "Together these used 8.8 vCPU-hours."]}}